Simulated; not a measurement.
{"formula": "Ca3LaV4O12", "space_group": "Pm", "property": "magnetic moments under pressure", "method": {"name": "r²SCAN+U (U = 1 eV on V), from cells of slightly less and more volume with the shape and atoms relaxed, at 0 K", "program": "dft", "known_error": "In our tests of r²SCAN on three strongly magnetic metals, the net moment's fall with pressure was within 12% of the measured one in two of them, but three times too small in YFe₂, and in 29 crystals whose d ln m/d ln V was 1 or more, another meta-GGA found no magnetic order in half, and typically differed by a factor of two in the rest."}, "notes": ["The remaining notes are on the crystal's structure and ground state.", "r²SCAN+U can choose the wrong magnetic order, or give one to a crystal that really has none.", "A U can give moments to a compound with one d electron that really has none, as it does the metal SrVO₃, and VO₂, whose ions really pair."], "caution": "The crystal's structure or ground state is in some doubt; see the notes after the results.", "structure": {"cell": {"a": 5.357, "b": 7.726, "c": 5.362, "beta": 90}, "sites": [["Ca", "1a", 0, 0, 0], ["Ca", "1a", 0.4921, 0, 0.5038], ["Ca", "1b", 0.5023, 0.5, 0.5664], ["La", "1b", 0.9923, 0.5, 0.0583], ["V", "2c", 0.4956, 0.2441, 0.034], ["V", "2c", 0.9964, 0.2444, 0.5339], ["O", "1a", 0.5666, 0, 0.0592], ["O", "1a", 0.9247, 0, 0.5476], ["O", "1b", 0.0651, 0.5, 0.5314], ["O", "1b", 0.4384, 0.5, 0.0145], ["O", "2c", 0.2021, 0.2166, 0.2559], ["O", "2c", 0.2848, 0.2131, 0.7604], ["O", "2c", 0.704, 0.2874, 0.3131], ["O", "2c", 0.7847, 0.2771, 0.8124]], "relaxed_in": "r²SCAN+U (U = 1 eV on V)", "starting_structure": "a guess, made by putting other elements into another crystal's structure, and relaxing or resizing it with learned potentials"}, "values": {"log_moment_slope_with_log_volume": 0.54, "hydrostatic_bulk_modulus_GPa": 191}, "ground_state": {"method": "r²SCAN+U", "program": "dft", "energy_above_hull_meV_per_atom": 0, "magnetic_order": "antiferromagnetic"}, "notes_on_the_results": {"notes": ["With 2% less and more volume (steps of 0.02 in ln V), and the shape and atoms relaxed, in the same magnetic order, the pressure changes by +3.99 and −3.65 GPa, which is a bulk modulus of 191 GPa. Each 1% of volume changes a by 0.31%, b by 0.36% and c by 0.33%, and the angles too.", "The integral of the spin density's size, which is 0.28 μB per atom, changes by −1.07% when squeezed and by +1.10% when stretched, so d ln m/d ln V is 0.54.", "The remaining notes are on the crystal's structure and ground state.", "The crystal comes out as a metal with its U, which suits insulators: a U favours moments, and an order of charges or orbitals that would open a gap can be missed."]}, "run_times": {"this_property": ["r²SCAN+U relaxation in a fixed cell, 7 runs (20 atoms, 392 k-points, spin-polarised): from 2.8 min (2 steps) to 6.3 min (5 steps) on 16 vCPUs (AMD EPYC), summing to 33 min."]}}